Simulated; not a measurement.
{"step": "Ir(cyclo[CCHCHCHCH])* → Ir* + cyclo[CCHCHCHCH]*", "face": "Ir(100)", "about": "Part of a network of reactions for the thermal atomic layer deposition of Ir on itself. The slab was cut from the crystal at rev-vdW-DF2's lattice (a = 3.859 Å), and is 7.7 Å thick, with its lowest 60% of atoms held. In rev-vdW-DF2 its surface energy is 22% above that of the lowest face that was tried, (111). In rev-vdW-DF2's tests of this slab with Cl, CO and an adatom, a finer k-mesh than the energies' moved an energy of adsorption by up to 0.009 eV (0.5%), a wider cell (where the site was the same) by 0.02 eV (0.9%), and more held layers by 0.06 eV (3.3%), where the percentages are of those energies' mean size. This face is as it was cut. A real clean Ir(100) takes on a denser, nearly hexagonal top layer, which many adsorbates undo, and which wasn't calculated.", "method": "Plane-wave PAW DFT in our DFT code. rev-vdW-DF2 made the structures and vibrations, from starts that learned potentials proposed, and r²SCAN+rVV10, optB88-vdW and RPBE are single points on those structures. optB88-vdW is close kin to rev-vdW-DF2, so their agreement shows little, and RPBE has no dispersion, so it binds large fragments too weakly. A star marks what is adsorbed. Each fragment is alone in its cell on a clean face, where a film that grows is crowded and rough. Energies are electronic, with no zero-point energy unless they say so. The slab is Ir80, with its lowest 48 atoms held, in a cell of 1.19 nm² by 22.5 Å, with a dipole correction. Its k-mesh is 2×2 shifted for structures and 3×3 shifted for energies, which are extrapolated from a Gaussian smearing of 0.2 eV. Each energy had a search for lower electronic states. rev-vdW-DF2's also tested for a magnet, and the other methods have spin only where it found one. Wavenumbers are with the slab held still, so by the reduced mass the stretch of a bond to one of its atoms is too low, by up to about half where that atom is much the lighter. Reactants and products are each at their lowest found, and apart, from runs that aren't among those timed here. Atoms count as bonded within 1.22 times the sum of their covalent radii plus 0.1 Å, and hollows of different stacking aren't told apart.", "search": "The learned potential PET-MAD began 32 scans, and refined the lowest, which it also tried at 24 other places. Another learned potential climbed from 32 copies of the lowest tops. DFT tried 1 of the lowest paths, and a lower one may exist. Moves between sites and conformers are taken to be faster than the step. One calculator jumped between all these structures, which is the likely cause of any warning on its trajectory's energy.", "known_errors": ["Against 15 barriers of small molecules on Ru, Rh, Ir and NiAl, derived from measurements (three are those of functionals that match molecular beams, one of them RPBE), the mean absolute error was 0.41 eV (46% of the mean size) in rev-vdW-DF2, 0.50 (55%) in r²SCAN+rVV10, 0.35 (39%) in optB88-vdW and 0.16 (18%) in RPBE. On average rev-vdW-DF2 put the 7 from the gas 0.56 eV (77%) too low, the 5 splittings on the surface 0.29 eV (31%) too low and the 3 recombinations 0.28 eV (22%) too high. In rev-vdW-DF2, 29 differences between them of over 0.2 eV (0.87 on average) were 58% off, and 86% had the right sign. So rev-vdW-DF2 missed our pass mark (0.2 eV and 25%, with differences under 50% off and 85% right in sign). RPBE met it. Trends between faces are barely tested. No measured case had a halogen, a precursor or a large ligand, or was on Mo or a silicide.", "In all 26 whole reactions that were checked against tabulated enthalpies (of metal halides, carbonyls and RuO₄), all four methods put the way from the gaseous precursor to the film too far uphill, by a mean 1.6 to 1.9 eV a molecule (47% to 57% of the mean size). Their spread doesn't show this error, and how it's shared among the steps is unknown.", "A random 162 steps were searched again on PET-MAD alone, about three times as hard and from another seed. In rev-vdW-DF2 its top was over 0.1 eV lower (about 14% of a typical barrier) in 24, and that much higher in 11. Only 10 of the lower ones were converged saddles that lead to the products, and those were at most 0.5 eV lower.", "As a test of the program alone, VASP made r²SCAN+rVV10 single points on the same structures for 1099 steps of smaller fragments without spin. Its barriers differed from our DFT code's by a mean 0.004 eV (0.6% of their mean size), and by at most 0.03."], "outcome": "The top is a saddle that was converged on DFT's forces, with a negative curvature along its mode. DFT relaxations from its two sides gave the structures before and after it. Those could stop at 0.05 eV/Å, so either may be a shelf and no true minimum.", "top_above_the_reactants_eV": {"rev-vdW-DF2": 0.52, "r²SCAN+rVV10": 0.62, "optB88-vdW": 0.48, "RPBE": 0.48, "range": "0.14 eV, 27% of their mean size (0.14 eV without RPBE)"}, "reaction_energy_eV": {"rev-vdW-DF2": 0.23, "r²SCAN+rVV10": 0.31, "optB88-vdW": 0.17, "RPBE": 0.14, "range": "0.17 eV, 80% of their mean size (0.14 eV without RPBE)", "signs": "agree"}, "rates": {"about": "By transition-state theory, at kT/h over the highest in free energy of the top and the two sides, with no tunnelling, diffusion or count of equivalent paths. Where two fragments meet, a constant is per site, and is to be multiplied by both coverages. The adsorbate's atoms vibrate harmonically on a rigid slab, with imaginary modes and those under 50 cm⁻¹ raised to that, which understates the entropy of what is loosely bound.", "°C": [200, 300, 400], "forward": {"rev-vdW-DF2_zero_point_change_to_the_top_eV": -0.02, "rev-vdW-DF2_prefactor_over_the_top_at_300_°C_per_s": "6.9e+12", "log10_rate_constant_per_s": {"rev-vdW-DF2": [7.5, 8.5, 9.2], "r²SCAN+rVV10": [6.4, 7.6, 8.4], "optB88-vdW": [8.0, 8.8, 9.5], "RPBE": [7.9, 8.8, 9.4], "range": [1.6, 1.2, 1.1], "range_without_RPBE": [1.6, 1.2, 1.1]}}, "backward": {"rev-vdW-DF2_zero_point_change_to_the_top_eV": -0.02, "rev-vdW-DF2_prefactor_over_the_top_at_300_°C_per_s": "4.0e+12", "log10_rate_constant_per_s": {"rev-vdW-DF2": [9.8, 10.3, 10.6], "r²SCAN+rVV10": [9.5, 10.0, 10.4], "optB88-vdW": [9.5, 10.1, 10.5], "RPBE": [9.1, 9.8, 10.2], "range": [0.7, 0.5, 0.4], "range_without_RPBE": [0.3, 0.3, 0.2]}}}, "in_rev-vdW-DF2": {"apart": {"Ir(cyclo[CCHCHCHCH])*": "Ir to 4 Ir; C to 1 Ir (×4)", "Ir*": "Ir to 4 Ir", "cyclo[CCHCHCHCH]*": "C to 1 Ir (×5)"}, "along_the_path": {"before": {"eV_against_the_top_on_the_structures_mesh": -0.36, "parting_Ir1–C2_Å": 2.1, "bonded": "Ir to 4 Ir; C to 1 Ir (×5)"}, "top": {"eV_against_the_top_on_the_structures_mesh": 0.0, "parting_Ir1–C2_Å": 2.82, "bonded": "Ir to 4 Ir; C to 1 Ir (×5)"}, "after": {"eV_against_the_top_on_the_structures_mesh": -0.11, "parting_Ir1–C2_Å": 3.34, "bonded": "Ir to 4 Ir; C to 1 Ir (×5)"}}, "at_the_top": {"bonds_to_the_slab_Å": {"Ir1–Ir(s)": [2.52, 2.54, 2.54, 2.61], "C2–Ir(s)": [2.02], "C3–Ir(s)": [2.16], "C5–Ir(s)": [2.3], "C7–Ir(s)": [2.3], "C9–Ir(s)": [2.16]}, "own_bonds_Å": {"C2–C3": 1.48, "C3–C5": 1.48, "C5–C7": 1.43, "C2–C9": 1.48, "C7–C9": 1.48}, "bader_charge_e": -0.31, "bader_charges_e": {"Ir1": -0.05, "C2": -0.2, "C3": -0.11, "C5": -0.09, "C7": -0.09, "C9": -0.11}, "work_function_eV": {"clean": 5.81, "with_it": 4.89}, "d_band_centre_of_the_bonded_atoms_when_clean_eV": -2.02, "largest_move_of_a_slab_atom_Å": 0.17, "wavenumbers_cm-1": "64i 90 105 112 150 183 293 355 400 588 591 737 739 749 784 803 879 921 937 965 1029 1079 1198 1203 1281 1338 3032 3033 3102 3113", "structure_Å": "Ir1 0.00 0.00 1.70; C2 1.99 -1.99 1.87; C3 1.74 -3.44 2.05; H4 0.86 -3.80 2.60; C5 3.07 -4.08 2.22; H6 3.20 -5.07 2.65; C7 4.08 -3.07 2.22; H8 5.07 -3.20 2.65; C9 3.44 -1.74 2.05; H10 3.80 -0.87 2.60; Ir(s) -1.44 -1.31 0.06; Ir(s) -1.44 1.44 0.07; Ir(s) 1.35 -1.35 0.07; Ir(s) 1.31 1.44 0.06; Ir(s) 1.30 -4.05 0.02; Ir(s) 4.09 -4.08 0.16; Ir(s) 4.05 -1.30 0.02"}}, "doubts": ["Some of these results are doubtful; see the notes after them."], "notes_on_the_results": {"doubts": ["Ir(cyclo[CCHCHCHCH])* has a ring that lies on the slab, and holds its Ir by only one carbon, so it's well on the way to splitting."]}, "run_times": ["a search for a fragment's poses with the learned potential PET-MAD (90 atoms): 1,009 s on 16 vCPUs (AMD EPYC).", "a search for a step's saddles with the learned potential PET-MAD (90 atoms): 406 s on 16 vCPUs (AMD EPYC).", "rev-vdW-DF2 search for a saddle and its ends in our DFT code, with the learned potential PET-MAD choosing the steps (90 atoms): 440 s on 16 vCPUs (AMD EPYC).", "rev-vdW-DF2 relaxation of a slab in our DFT code (80 atoms): 58 s on 16 vCPUs (Intel Xeon).", "rev-vdW-DF2 single point on a slab in our DFT code, with a search for lower electronic states, 3 runs (80 to 90 atoms): 42 to 542 s each on 16 vCPUs (AMD EPYC, Intel Xeon).", "r²SCAN+rVV10 single point on a slab in our DFT code, with a search for lower electronic states, 2 runs (80 to 90 atoms): 184 to 264 s each on 16 vCPUs (AMD EPYC).", "optB88-vdW single point on a slab in our DFT code, with a search for lower electronic states, 2 runs (80 to 90 atoms): 99 to 148 s each on 16 vCPUs (Intel Xeon).", "RPBE single point on a slab in our DFT code, with a search for lower electronic states, 2 runs (80 to 90 atoms): 84 to 99 s each on 16 vCPUs (Intel Xeon).", "searches for saddles and their ends with a learned potential, and not DFT (90 atoms): 18 s on one shared H100.", "rev-vdW-DF2 force constants of an adsorbate by finite differences in our DFT code, 2 runs (90 atoms): 813 to 1,068 s each on 16 vCPUs (Intel Xeon)."]}